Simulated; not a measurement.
{"material": "amorphous Zn₄₂Sn₂₇W₁₈Si₁₃ oxide", "nominal_atomic_percent": {"O": 63.77, "Si": 4.71, "Sn": 9.78, "W": 6.52, "Zn": 15.22}, "how_its_cells_were_made": "The learned potential PET-MAD-S 1.6 cooled 6 melts of about 99 atoms (starting temperature 3200 to 3800 K) at 71 to 84 K/ps, with its pressure corrected to DFT's, to 45% of their starting temperature, and then to 300 K in a few ps. VASP, in r²SCAN+rVV10 without spin, then relaxed each glass's atoms and volume at 0 K. Springs kept the hot anions from pairing. So fast a quench leaves more disorder than a real glass has, and the composition may really crystallise or unmix.", "cell": "Number 3 of 6. One cell's values scatter about the glass's.", "atoms_in_the_cell": {"O": 61, "Si": 5, "Sn": 9, "W": 6, "Zn": 15}, "structure": {"method": "A learned potential's quench, last relaxed in r²SCAN+rVV10 by our DFT code.", "cubic_cell_side_angstrom": 10.924, "positions_angstrom": {"O": [[1.58, 9.86, 5.86], [10.91, 9.91, 1.49], [3.09, 3.45, 10.18], [2.27, 5.05, 3.49], [4.4, 4.63, 1.78], [8.26, 8.84, 8.71], [5.44, 2.88, 4.22], [10.24, 8.48, 6.89], [1.42, 1.85, 8.18], [6.21, 10.88, 7.86], [1.27, 5.0, 7.54], [2.97, 6.07, 10.24], [7.14, 5.76, 1.76], [6.92, 8.14, 5.83], [2.82, 3.33, 5.64], [10.19, 3.76, 3.83], [4.59, 8.42, 9.29], [0.15, 7.04, 9.56], [2.18, 1.0, 0.34], [10.82, 1.47, 5.19], [1.31, 6.95, 5.58], [10.57, 1.42, 10.39], [5.29, 10.58, 10.53], [3.76, 0.7, 5.07], [9.05, 8.12, 0.7], [1.92, 7.94, 7.95], [0.0, 4.0, 9.7], [4.93, 2.89, 7.94], [6.64, 1.91, 9.88], [0.64, 3.27, 1.25], [3.85, 6.4, 6.41], [1.55, 0.08, 3.33], [7.08, 5.18, 4.88], [9.27, 6.12, 7.25], [8.81, 0.73, 8.29], [10.91, 10.14, 8.83], [1.93, 9.47, 10.55], [5.75, 8.74, 1.48], [9.8, 3.54, 6.43], [8.39, 10.58, 0.34], [2.96, 2.36, 2.86], [8.96, 0.67, 2.76], [6.13, 4.39, 9.92], [4.26, 8.46, 4.65], [6.21, 0.48, 1.95], [10.73, 5.9, 1.34], [8.14, 8.92, 2.92], [10.27, 9.6, 4.02], [7.19, 3.11, 2.26], [8.92, 10.48, 6.17], [8.95, 3.03, 0.23], [8.64, 5.72, 10.27], [7.46, 3.14, 7.77], [3.39, 0.32, 8.76], [4.82, 5.89, 3.82], [8.22, 2.26, 4.98], [6.67, 0.14, 4.87], [3.17, 7.07, 1.97], [3.85, 10.24, 1.96], [4.23, 9.46, 7.01], [6.57, 5.89, 7.32]], "Si": [[3.52, 5.71, 2.69], [5.31, 10.29, 1.23], [10.59, 3.0, 0.01], [9.8, 2.76, 4.97], [6.2, 3.13, 8.87]], "Sn": [[5.64, 6.63, 5.62], [0.28, 6.76, 7.35], [1.38, 0.41, 9.61], [2.85, 8.2, 6.16], [6.22, 4.59, 3.08], [8.05, 4.66, 6.63], [2.7, 7.89, 9.78], [8.46, 1.3, 10.15], [7.12, 1.47, 3.39]], "W": [[3.69, 2.34, 4.45], [9.22, 10.03, 1.88], [0.53, 10.71, 4.69], [9.46, 9.83, 7.82], [9.93, 6.7, 10.92], [4.84, 10.19, 8.74]], "Zn": [[7.23, 7.62, 1.66], [4.42, 4.81, 10.69], [2.34, 5.23, 5.67], [5.07, 10.13, 5.37], [7.53, 4.37, 0.4], [2.55, 2.73, 0.98], [7.73, 7.42, 7.57], [4.12, 8.48, 2.74], [2.0, 10.4, 1.46], [0.22, 3.29, 7.81], [1.8, 4.75, 9.48], [7.96, 9.41, 4.8], [7.54, 1.1, 6.67], [3.23, 2.43, 8.45], [0.54, 4.57, 2.71]]}}, "density": {"method": "The volume that VASP's r²SCAN+rVV10 gave after the learned potential's quench.", "known_error": "It was 4% from the measured density (root mean square) in 45 oxide glasses and dense films.", "g_per_cm3": 5.44}, "thermal_conductivity": {"method": "Calculated by the harmonic theory of Allen and Feldman, in r²SCAN+rVV10 without spin, by our plane-wave PAW DFT code. That relaxed the cell's atoms again at its volume, to 0.003 eV/Å, and found its force constants by perturbation theory, at 500 eV and Γ. They were interpolated to 4×4×4 wavevectors, with the long-ranged forces of the Born charges. A mode's diffusivity sums its couplings to the others by the heat flux, and we gave that sum's delta function a Gaussian's standard deviation of 1.1 meV, which is four spacings of the lower half of the modes. The modes have Bose–Einstein statistics, and the structure is frozen at every temperature. Anharmonicity, the long free paths of sound waves, any electrons' heat and a film's interfaces are left out.", "known_error": "It usually reads low, and it failed its check on films. For about 55 bulk oxide glasses at room temperature, it gave a median 0.8 of the measured value, and 0.65 to 1.1 for eight in ten. About a quarter of those were measured as diffusivities, which we multiplied by our own heat capacities. For 19 oxide and nitride films the median was 0.8 too, but that range was 0.5 to 1.6, and it predicted the changes between one laboratory's films no better than assuming none. In–Zn and In–Ga–Zn oxides read 0.45 to 0.75, and no oxide of Hf or Zr could be checked. Other temperatures are nearly unchecked, and the cold values can be much lower still, as Si₃N₄'s was at 100 K.", "at_300_k_w_per_m_k": 0.577, "along_x_y_and_z_at_300_k_w_per_m_k": [0.609, 0.578, 0.542], "by_temperature_w_per_m_k": {"100 K": 0.358, "150 K": 0.451, "200 K": 0.509, "250 K": 0.548, "300 K": 0.577, "400 K": 0.613, "500 K": 0.635, "600 K": 0.648}}, "dielectric_response": {"method": "Perturbation theory in r²SCAN+rVV10 by our DFT code, on a shifted 2×2×2 mesh, with the ions' part from the harmonic modes at Γ. One soft mode can dominate that part in a cell.", "known_error": "These weren't themselves checked against measurements. In 356 oxide cells both constants were a median 2% above those of a method in VASP, whose static constant erred by about 25% against measured oxides. That one was 1.6 to 1.8 times too high for five of nine films with much La or Zr, and only 0.4 to 0.6 of the four highest measured constants, those of Nb₂O₅, SrTa₂O₆, LaLuO₃ and a bismuth borate.", "electronic_dielectric_constant": 3.56, "static_dielectric_constant": 9.85, "mean_born_charges_e": {"O": -1.87, "Si": 3.26, "Sn": 4.06, "W": 4.69, "Zn": 2.22}}, "run_times": ["r²SCAN+rVV10 relaxation, perturbation theory with a field and Allen–Feldman sums in our DFT code (96 atoms): 570 s on 16 vCPUs (AMD EPYC)."]}